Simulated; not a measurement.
{"formula": "PbCrO4", "space_group": "P2_1/c", "property": "the gap and the moments in a hybrid functional", "method": {"name": "a hybrid functional, starting from the crystal as relaxed in r²SCAN", "program": "dft", "settings": {"hybrid": "PBE0"}, "run_in": "PBE0", "as_run": ["The DFT code calculated the crystal as relaxed in r²SCAN, with no atom moved, in PBE0, which has 25% exact exchange at every range, with the rest of exchange and correlation from PBE."], "in_general": "Bands and any moments are made self-consistent in the hybrid from the ground state's magnetic order, with atoms held and without spin–orbit coupling. The less a crystal screens, the more exact exchange it needs. In our tests against 125 nonmagnetic solids' measured gaps, HSE06 was mostly nearer where PBE0 gave under 5 eV, which averaged 0.5 too wide. PBE0 was nearer above. Beyond 6.5 eV both fell short. The DFT code gives the levels and the moments, and our own scripts find the band edges among them.", "caveats": ["Spin–orbit coupling, which is left out, may narrow this gap. In our tests on 186 insulators with lead, pooled over methods from PBE and r²SCAN to hybrids and G₀W₀, it took 0.3 eV off the gap in the median, and up to 1.4."]}, "notes": ["The DFT code calculated the crystal as relaxed in r²SCAN, with no atom moved, in PBE0, which has 25% exact exchange at every range, with the rest of exchange and correlation from PBE."], "values": {"band_gap_by_PBE0_in_eV": 3.56}, "structure": {"cell": {"a": 6.805, "b": 7.437, "c": 8.741, "beta": 127.18}, "sites": [["Pb", "4e", 0.1803, 0.1406, 0.2825], ["Cr", "4e", 0.3206, 0.6649, 0.2013], ["O", "4e", 0.1437, 0.6556, 0.6267], ["O", "4e", 0.1936, 0.509, 0.2486], ["O", "4e", 0.3472, 0.5995, 0.0333], ["O", "4e", 0.3983, 0.2113, 0.1125]], "relaxed_in": "r²SCAN", "starting_structure": "a measured one from the Crystallography Open Database"}, "notes_on_the_results": {"notes": ["Band gap (PBE0): 3.56 eV, indirect, from a point near k = (0.45, 0, −0.29) to the zone-boundary point k = (0.5, 0, 0). At their nearest, the two edges' k-points lie 0.30 Å⁻¹ apart. The least direct gap is 3.65 eV, at a point near k = (0.48, 0.01, −0.17). Spin–orbit coupling, which is left out, may narrow this gap. In our tests on 186 insulators with lead, pooled over methods from PBE and r²SCAN to hybrids and G₀W₀, it took 0.3 eV off the gap in the median, and up to 1.4. r²SCAN's own gap is 2.06 eV, and its least direct gap is 2.14 eV. Here k is in the reciprocal axes of the conventional cell."]}, "run_times": {"this_calculation": ["PBE0 single point with band energies (24 atoms, 36 k-points, bands at 6 k-points): 3.0 min on 16 vCPUs (AMD EPYC)."]}}